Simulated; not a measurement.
{"formula": "Cu6InAl", "space_group": "Pmm2", "property": "optical response and colour of a metal", "method": {"name": "r²SCAN", "program": "dft", "known_error": "In our tests on 21 metals, its reflectance near 633 nm missed the measured one by 4 percentage points in the median, but by 19 to 28 in copper, TiN and AuAl₂, and in an earlier test by 38 in VN."}, "notes": ["The spectrum is that of independent particles, without local fields or spin–orbit coupling. The free electrons' damping isn't calculated, but taken as 0.1 eV. The transitions between bands are smeared by 0.1 eV, and their lifetimes, which would smooth peaks and dips, are left out.", "A reflectance is a flat surface's at normal incidence, and the colour is that of its mirror reflection in daylight. They and ε are means over polarisations. The film is free-standing and has that mean ε, and the sunlight is AM1.5G. The sphere is far smaller than the wavelength, and a value for a range is a mean over photon energy. The dip is the lowest clear local minimum from 390 to 750 nm, and its place is only rough.", "r²SCAN puts the filled d bands of Cu too high, so any transitions from them begin too low, in a true metal by some tenths of an eV.", "The lowest plasmon is taken as the first energy at which ε₁ rises through zero with an ε₂ under 2, or under 5 if that zero is sharp. The strongest peak of energy loss can lie far higher. Over 8 eV ε₁ often grazes zero, so the plasmon can be many eV wide, and another zero could have counted. Its energy hasn't been tested against measurement."], "values": {"unscreened_plasma_energy_of_free_electrons_eV": 8.15, "least_unscreened_plasma_energy_over_polarisations_eV": 7.64, "polarisation_of_plasmon_and_onset": "along a", "lowest_plasmon_eV": 13.04, "interband_onset_eV": null, "reflectance_percent": {"450 nm": 32, "550 nm": 68, "633 nm": 87, "650 nm": 89}, "permittivity_at_633_nm": {"ε1": -13, "ε2": 3.9}, "dip_in_reflectance": {"wavelength_nm": 460, "reflectance_percent": 31}, "interband_ε2": {"0.5 eV": 47, "0.75 eV": 34, "1 eV": 17, "1.25 eV": 9.2, "1.5 eV": 5.7, "2 eV": 3.0, "3 eV": 12, "5 eV": 6.3}, "plasmonic_quality_−ε1/ε2_at_633_nm": 3.4, "colour_CIELAB": {"L*": 86, "a*": 5, "b*": 35, "C*": 35}, "sunlight_absorbed_by_an_opaque_piece_percent": 21, "daylight_through_a_10_nm_film_percent": 56, "width_of_hyperbolic_range_eV": 0.0, "absorption_of_a_small_sphere_in_water_um2_per_um3": {"400 to 700 nm": 27, "700 to 1350 nm": 1.2}, "mean_interband_ε2_from_800_to_2500_nm": 21}, "structure": {"cell": {"a": 4.258, "b": 5.348, "c": 4.55}, "sites": [["Cu", "1a", 0, 0, 0], ["Cu", "1d", 0.5, 0.5, 0.3672], ["Cu", "2g", 0, 0.236, 0.5007], ["Cu", "2h", 0.5, 0.2352, 0.8291], ["In", "1b", 0, 0.5, 1], ["Al", "1c", 0.5, 0, 0.3315]], "relaxed_in": "r²SCAN", "starting_structure": "a calculated one from the Alexandria database"}, "ground_state": {"method": "r²SCAN", "program": "dft", "energy_above_hull_meV_per_atom": 29, "magnetic_order": "none"}, "notes_on_the_results": {"notes": ["The free electrons' plasma energy is 8.15 eV (8.8 along a, 7.6 along b and 7.9 along c). The plasmon is given for light polarised along a, where the crystal conducts best. That polarisation's ε₁ first rises through zero at 2.68 eV, but with an ε₂ of 9.0 that is too damped to count as a plasmon. The lowest zero that is sharp, or has little loss, is the plasmon at 13.04 eV. By axis, the lowest plasmons are: none under 8 eV (a zero at 2.68 eV is too damped) along a, 2.58 eV along b and 2.69 eV along c.", "Up to 8 eV, the mean ε₂ of the transitions between bands has a local peak of 14 at 3.2 eV. For light polarised along a, the ε₂ of the transitions between bands is already over 1 at 0.3 eV, the lowest energy that is looked at, so no onset is given. But it falls under 1 higher up. Counting only energies below 5 eV, it stays there longest from 1.57 eV, and that stretch ends at 1.85 eV. A clear window, in which it stays under 1 just above the plasmon, is looked for only where the plasmon lies under 5 eV.", "At 633 nm, depending on the polarisation, it reflects 88% along a, 88% along b and 85% along c, a contrast of 3 points.", "Between 0.5 and 5 eV, a small sphere of it in water absorbs with its most prominent peak at 2.43 eV, where its cross-section for each volume is 58 μm² per μm³ and ε is −3.2 + 3.1i for the polarisation that absorbs most. By 5 eV that cross-section has risen further, to 83. The sphere's plasmon needs ε₁ near −3.5 and a small ε₂.", "From 3.00 eV to 3.24 eV, ε₁ is negative for one polarisation and positive for another, and that is the widest of several such stretches. But to count as hyperbolic it has to be larger in size than ε₂ in both, and no such range is 0.05 eV wide. Within that stretch it comes nearest at 3.14 eV, where ε is −1.6 + 13i along a, 0.99 + 15i along b and 1.8 + 14i along c."]}, "run_times": {"this_property": ["r²SCAN single point with independent-particle optics (8 atoms, 560 k-points, 280-point k-mesh for the optics, 101 bands, k·p interpolation between the k-points): 1.8 min on 4 vCPUs (AMD EPYC)."]}}